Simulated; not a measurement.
{"formula": "Sr4SbTe2Br", "space_group": "I4/mmm", "property": "refractive index and optical absorption", "method": {"name": "r²SCAN+rVV10 by independent particles, moved to HSE06's gap, without excitons, local fields, phonons or spin–orbit coupling", "program": "dft", "known_error": "In our tests on 54 crystals with direct gaps over 1.2 eV, it missed the refractive index measured below the gap by 3% on average, while Abbe numbers were about a quarter too high, and absorption near the edge was often only half the measured."}, "notes": ["If p, d or f levels of Sb and Te form a band edge, spin–orbit coupling mixes them, which can brighten a weak or forbidden transition, though not one that parity forbids, and can shrink the spread between polarisations.", "The onsets share the error of HSE06's gap. In our tests on 150 semiconductors to which it gave 1 to 4 eV, HSE06 missed the measured gap by 0.3 eV on average, and was up to about 1 eV too narrow in ionic ones.", "Coordinates of k are in the reciprocal axes of the conventional cell.", "The remaining notes are on the crystal's structure and ground state.", "The gap in r²SCAN+rVV10 is typically 20 to 30% too narrow, by our tests.", "With spin–orbit coupling a gap in r²SCAN+rVV10 is usually too narrow, so it needn't be nearer the real one than the gap without."], "caution": "Some of these results are doubtful; see the notes after them.", "values": {"refractive_index_at_long_wavelengths": 2.42, "electronic_permittivity": 5.86, "refractive_index_at_589_nm": 2.77, "refractive_index_at_589_nm_by_polarisation": {"across c": 2.77, "along c": 2.76}, "birefringence_at_long_wavelengths": 0.044, "birefringence_at_589_nm": 0.009, "abbe_number": null, "onset_of_direct_absorption_at_1_per_μm_eV": 1.77, "onset_above_band_gap_eV": 0.06, "onset_of_direct_absorption_at_10_per_μm_eV": 2.6, "direct_absorption_at_589_nm_per_μm": 3.8, "efficiency_of_an_ideal_solar_cell_0.5_μm_thick_by_direct_absorption_percent": 25.9}, "structure": {"cell": {"a": 6.599, "c": 13.363}, "sites": [["Sr", "4c", 0, 0.5, 0], ["Sr", "4e", 0, 0, 0.2402], ["Sb", "2a", 0, 0, 0], ["Te", "4d", 0, 0.5, 0.25], ["Br", "2b", 0, 0, 0.5]], "relaxed_in": "r²SCAN+rVV10", "starting_structure": "a calculated one from the Alexandria database"}, "ground_state": {"method": "r²SCAN+rVV10", "program": "dft", "energy_above_hull_meV_per_atom": 10, "magnetic_order": "none"}, "notes_on_the_results": {"notes": ["Every transition is moved up by 0.34 eV, which makes the least direct gap 1.72 eV, as in HSE06. That is also its band gap, to within 0.02 eV.", "The transition across r²SCAN+rVV10's least direct gap, at the zone-boundary point k = (0, 0, 1), is weak: its Kane energy 2|p|²/m is 0.97 eV, as a mean over polarisations (0.00 across c and 2.9 along c). Several states lie at each end, and the Kane energy is summed over those at one end. The first transition at that point whose mean Kane energy is 1 eV or more lies 0.56 eV higher.", "Some polarisation reaches 1 per μm at 1.73 eV, and at 2.00 eV all of them do, a spread of 0.28 eV. By axis, it is first reached at 2.00 eV across c and 1.73 eV along c.", "Up to 9 eV, the mean ε₂, smoothed by 0.1 eV, has peaks of 5.3 at 3.4 eV, 7.5 at 5.8 eV and 6.8 at 6.5 eV.", "Light of 589 nm lies above the direct gap, so the index there is the real part of a complex one, which we haven't tested and which can change fast with the wavelength. The mean index rises by 0.1123 from 656 to 486 nm, for an Abbe number of 15.7, which doesn't count, since the crystal absorbs at or near those wavelengths.", "Sunlight (AM1.5G) offers 22.3 mA/cm² above the band gap of 1.71 eV, of which a film 500 nm thick on a mirror, with no reflection at its front, absorbs 20.0. With only the radiative loss of a perfect absorber with that gap, a film's efficiency would be 25.9%.", "Spin–orbit coupling, which is left out, narrows the least direct gap by 0.14 eV, and may move the onsets by as much."]}, "run_times": {"this_property": ["HSE06 single point with band energies (8 atoms, 75 k-points, bands at 2 k-points): 13 s on 16 vCPUs (Intel Xeon).", "r²SCAN+rVV10 single point with independent-particle optics (8 atoms, 75 k-points, 117 bands, k·p interpolation between the k-points): 64 s on 4 vCPUs (Intel Xeon).", "r²SCAN+rVV10 single point with independent-particle optics (8 atoms, 75 k-points, 1 k-point for the optics, 35 empty bands): 12 s on 4 vCPUs (AMD EPYC).", "Together these used 8.5 vCPU-minutes."]}}